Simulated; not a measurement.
{"formula": "La3NbO4Se2F2", "space_group": "Pnma", "property": "point defect", "of": {"defect": "O vacancy", "site": ["O", "4c", 0.282, 0.25, 0.3999]}, "method": {"name": "DD-RSH-CAM supercell at one k-point, with the atoms held where r²SCAN left them after a search in PBEsol, and corrected for its size, with a higher spin's energy counted from its closed shell's by a second code", "program": "VASP 6.6.1, with our DFT code for the band gap and the permittivities, our DFT code for the energy of a higher spin against its closed shell, and pydefect 0.10.1 for the correction", "known_error": "Seven anion vacancies' levels were 0.2 eV from measured ones on average. None of those checks against measurement had a state whose energy was counted from its closed shell's by a second code, as one is here."}, "notes": ["VASP then ran DD-RSH-CAM on three of the defect's structures and on the perfect cell, with the atoms held. Those are the states that were stable in r²SCAN or might become so, and the hybrid hasn't tested any other charge. The valence-band top is the perfect cell's highest level, moved by r²SCAN's step from its k-point to the true top, and the gap of 3.3 eV is DD-RSH-CAM's by our DFT code. DD-RSH-CAM's share of exact exchange falls from 100% at short range to 19% at long range, which is the inverse of the crystal's electronic permittivity, and is half way between at 0.4 Å. Where a band edge is made of d levels whose shell isn't full, DD-RSH-CAM's gap can be far too wide: by 1 to 3 eV in the monoxides from MnO to NiO (Liu et al., 2020, J. Phys.: Condens. Matter 32, 015502). In our tests it is 0.7 eV too wide in TiO₂, whose shell is empty, and in LiCoO₂, whose cobalt has no moment, it is 6.5 eV where HSE06 gives 4.2.", "The remaining notes are on the crystal's structure and ground state.", "The gap in r²SCAN is typically 20 to 30% too narrow, by our tests."], "caution": "Some of these results are doubtful; see the notes after them.", "values": {"host_band_gap_eV": 3.26, "stable_charges": [2, 1, 0], "further_charges_may_be_stable": true, "transition_levels": [{"charges": "+2/+1", "above_valence_band_eV": 1.87, "below_conduction_band_eV": 1.39}, {"charges": "+1/0", "above_valence_band_eV": 2.22, "below_conduction_band_eV": 1.04}]}, "structure": {"cell": {"a": 11.357, "b": 4.006, "c": 18.173}, "sites": [["La", "4c", 0.004, 0.25, 0.1067], ["La", "4c", 0.0656, 0.25, 0.6987], ["La", "4c", 0.2938, 0.25, 0.9679], ["Nb", "4c", 0.1938, 0.25, 0.3046], ["O", "4c", 0.0547, 0.25, 0.2458], ["O", "4c", 0.282, 0.25, 0.3999], ["O", "4c", 0.3153, 0.25, 0.2398], ["O", "4c", 0.3277, 0.25, 0.8203], ["Se", "4c", 0.007, 0.25, 0.42], ["Se", "4c", 0.2851, 0.25, 0.5915], ["F", "4c", 0.0618, 0.25, 0.8314], ["F", "4c", 0.0692, 0.25, 0.9732]], "relaxed_in": "r²SCAN", "starting_structure": "a calculated one from the Materials Project"}, "ground_state": {"method": "r²SCAN", "program": "our DFT code", "energy_above_hull_meV_per_atom": 0, "magnetic_order": "none"}, "notes_on_the_results": {"notes": ["By its imaginary polar vibration the perfect crystal would distort at 0 K, and these numbers are for the undistorted form.", "Charges from +2 to 0 were calculated, in a supercell of 144 atoms whose images lie 11.4 Å apart. There, at one mean-value k-point, away from Γ, VASP relaxed seven defect structures with PBEsol, and then, with r²SCAN, the best at each charge that the defect held. A relaxation stops, often at its first step in the second functional, once it is predicted to gain under 4 meV more in the first or 8 meV in the second, and that gain is counted. One that runs out of steps may have up to 50 meV left. The size correction (after Kumagai and Oba) uses a static permittivity taken as 18 to over 200 by axis. In our DFT code's perturbation theory with r²SCAN a polar vibration is imaginary, at 37i cm⁻¹, so the crystal has no static permittivity of its own, and that vibration is taken as real and very soft. Of three sites it is on the one that is lowest at a charge of +2, by 0.05 and 0.25 eV in PBEsol. Its other charges were started only there, and on another site its levels may differ. Of the four sites that O has, only three were calculated.", "As the Fermi level rises through the gap, the defect's charge goes from +2 to +1, then 0. (+2/+1) lies 1.87 eV above the valence-band top and 1.39 eV below the conduction-band bottom. (+1/0) lies 2.22 eV above the valence-band top and 1.04 eV below the conduction-band bottom. No negative state was found to be stable in the gap.", "Counting from the valence-band top, the study from r²SCAN's energies, in HSE06's gap of 2.7 eV, has (+2/+1) at 1.47 eV; (+1/0) at 1.89 eV. That puts (+2/+1) 1.19 eV and (+1/0) 0.77 eV below HSE06's conduction-band bottom.", "At a charge of +2, its nearest Nb (at first 2.00 Å away) moves about 0.25 Å outwards. At a charge of +1, with one unpaired electron and 59% of the atoms' spin on one Nb, its nearest Nb (at first 2.00 Å away) moves about 0.1 Å outwards. At a charge of 0, with two unpaired electrons and 54% of the atoms' spin on one Nb, its nearest Nb (at first 2.00 Å away) moves by under 0.05 Å on average.", "Where a closed shell's last filled and first empty orbitals lay close in energy and were at least partly localised, our DFT code relaxed it in r²SCAN both without spin and as a triplet. For the charge of 0, where they lay 0.53 eV apart, the triplet lies 0.12 eV higher than the closed shell. So the spin at 0 is unsure in r²SCAN. Our DFT code then ran DD-RSH-CAM on both spins, each held at its own structure in r²SCAN. The higher spin's energy is VASP's for the closed shell plus our DFT code's difference, and its atoms' spins are our DFT code's, by Hirshfeld's partition. In DD-RSH-CAM the triplet at 0 is 0.05 eV lower than the closed shell, and takes its place. That is too near for DD-RSH-CAM to settle the spin. No state with opposed spins and no net moment was sought.", "At a charge of 0, DD-RSH-CAM leaves a force of 0.7 eV/Å, net of any in the perfect cell, on an atom, so that state might gain up to some tenths of an eV by relaxing.", "No run was made at a negative charge, since the search stops where PBEsol shows no level of the defect's own for more electrons, so such a state isn't ruled out.", "Each charge's spin was chosen at a k-point that splits degenerate levels, and in PBEsol unless another came close there or a triplet was run as above, so a higher one may be the true one."]}, "run_times": {"this_property": ["Our DFT code, r²SCAN DFPT permittivity and Born charges with their ground state (48 atoms, 20 k-points, further k-points of its own for the field's response): 3.0 min on 16 vCPUs (Intel Xeon).", "Our DFT code, RPA@r²SCAN dielectric matrix at one q-point with its ground state (48 atoms, 2 k-points, 3,449 empty bands, 100 eV screening cutoff): 8.5 min on 16 vCPUs (AMD EPYC).", "Our DFT code, DD-RSH-CAM single point (48 atoms, 10 k-points): 7.0 min on 32 vCPUs (AMD EPYC).", "Our DFT code, r²SCAN single point (48 atoms, 12 k-points): 34 s on 4 vCPUs (AMD EPYC).", "Our DFT code, HSE06 single point (48 atoms, 10 k-points): 8.6 min on 32 vCPUs (AMD EPYC).", "Our DFT code, r²SCAN single point with band energies (48 atoms, 24 k-points, bands at 4 k-points): 16 s on 16 vCPUs (AMD EPYC).", "Our DFT code, r²SCAN DFPT Γ-point phonons, permittivity and Born charges with their ground state (48 atoms, 20 k-points, further k-points of its own for the field's response): 6.8 min on 16 vCPUs (AMD EPYC).", "Our DFT code, r²SCAN DFPT Γ-point phonons with their ground state (48 atoms, 72 k-points): 26 min on 16 vCPUs (AMD EPYC).", "pydefect, finite-size charge corrections, 10 runs: 4 to 7 s each on 4 vCPUs, summing to 57 s.", "Our DFT code, r²SCAN relaxation of a supercell's atoms, to compare its spins (143 atoms, 1 k-point, 4 steps): 21 min on 4 vCPUs (Intel Xeon).", "Our DFT code, r²SCAN relaxation of a supercell's atoms, to compare its spins (143 atoms, 1 k-point, spin-polarised, 6 steps): 7.5 min on 16 vCPUs (Intel Xeon).", "Our DFT code, DD-RSH-CAM single point of a supercell, to compare its spins, 2 runs (143 atoms, 1 k-point): 7.5 min and 14 min (spin-polarised) on 16 vCPUs (Intel Xeon).", "Its runs, timed or not, include those on the perfect crystal, and the semilocal search for the defect's structures."]}}